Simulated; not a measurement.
{"formula": "Sr2Pd4PtBi3", "space_group": "P-4m2", "property": "relaxed structure and formation energy", "method": {"name": "r²SCAN", "program": "dft", "known_error": "On compounds other than oxides and halides in our tests, it missed measured formation enthalpies by 0.06 eV per atom and volumes by 1.6% on average. Its competing phases and elements may have used any of our builds. Put on one zero, their energies agreed within 0.13 meV per atom in nine of ten, but about one magnetic run in fifty ended in another state."}, "notes": ["A learned potential took the relaxation's first steps, and DFT finished it. No distortion of lower symmetry was looked for, except any that an order of spins or orbitals brings, so the crystal may be unstable against one.", "The values with spin–orbit coupling rest on a further run, with no atom moved. All the others leave it out. In our tests on four compounds of Pb, formation energies lay 0.12 eV per atom below measured enthalpies on average without the coupling, and 0.03 below with it.", "The hull is built from a list of measured and predicted phases of these elements, in the same method. Most of those were relaxed by a learned potential and then loosely by DFT, which in a few left the potential's cell as it was.", "In our tests the cohesive energies of 22 transition metals missed by 0.4 eV per atom on average, and a compound carries its elements' errors in proportion.", "Without spin–orbit coupling, which lowers free atoms of Tl, Pb, Bi and Po, the cohesive energy is too high.", "The states at the Fermi level are averaged over about 0.1 eV.", "A label such as Pd1 counts that element's sites, in the structure's order.", "The formation energy is relative to fcc Sr (ferromagnetic in r²SCAN, unlike the real metal; the moments lower that metal by about 8 meV per Sr atom), fcc Pd (ferromagnetic in r²SCAN, unlike the real metal; the moments lower that metal by about 10 meV per Pd atom), fcc Pt and rhombohedral Bi.", "Our list of phases has no other structure of this formula, so none was compared."], "values": {"formation_energy_eV_per_atom": -0.559, "energy_above_hull_meV_per_atom": 78, "cohesive_energy_eV_per_atom": 3.81, "band_gap_eV": 0.0, "states_at_fermi_level_per_eV_per_atom": 0.54, "unenhanced_sommerfeld_coefficient_mJ_per_K2_per_mol_of_atoms": 1.26, "density_g_per_cm3": 9.92, "volume_Å3_per_atom": 23.82, "magnetic_order": "none", "formation_energy_with_spin_orbit_eV_per_atom": -0.509, "band_gap_with_spin_orbit_eV": 0.0, "states_at_fermi_level_with_spin_orbit_per_eV_per_atom": 0.58, "dimensions_of_bonding": 3, "is_polar": false, "nearest_neighbours_Å": {"Pd–Bi": 2.67, "Pd–Pt": 2.74, "Sr–Pd": 3.46}, "neighbours": {"Sr": "8 Pd (4 at 3.46 and 4 at 3.74 Å), 2 Pt at 3.52 Å and 6 Bi (2 at 3.52 and 4 at 3.58 Å)", "Pd1 and Pd2": "4 Bi at 2.73 Å, 4 Pd at 3.25 Å and 4 Sr at 3.74 Å", "Pd3": "3 Bi (1 at 2.67 and 2 at 2.74 Å), 2 Pt at 2.74 Å and 4 Sr at 3.46 Å", "Pt": "4 Pd at 2.74 Å, 4 Bi at 3.25 Å and 4 Sr at 3.52 Å [distorted cuboctahedron]", "Bi1": "4 Pd at 2.74 Å, 4 Pt at 3.25 Å and 4 Sr at 3.52 Å [distorted cuboctahedron]", "Bi2": "5 Pd (1 at 2.67 and 4 at 2.73 Å) and 4 Sr at 3.58 Å"}, "lowest_mixture_of_other_formulas": [{"formula": "SrPd2Bi2", "space_group": "P2_1/m", "share_of_atoms": 0.55, "formation_energy_eV_per_atom": -0.636, "structure_is_from": "the Materials Project"}, {"formula": "SrPd2Bi", "space_group": "Pna2_1", "share_of_atoms": 0.16, "formation_energy_eV_per_atom": -0.682, "structure_is_by_analogy": true}, {"formula": "SrPt2", "space_group": "Fd-3m", "share_of_atoms": 0.15, "formation_energy_eV_per_atom": -0.946, "structure_is_from": "the Materials Project"}, {"formula": "Pd5Bi2", "space_group": "C2/m", "share_of_atoms": 0.14, "formation_energy_eV_per_atom": -0.256, "structure_is_from": "the Materials Project"}], "energy_above_that_mixture_meV_per_atom": 78}, "structure": {"cell": {"a": 4.601, "c": 11.25}, "sites": [["Sr", "2g", 0, 0.5, 0.2626], ["Pd", "1a", 0, 0, 0], ["Pd", "1b", 0.5, 0.5, 0], ["Pd", "2g", 0, 0.5, 0.6315], ["Pt", "1c", 0.5, 0.5, 0.5], ["Bi", "1d", 0, 0, 0.5], ["Bi", "2g", 0, 0.5, 0.8693]], "relaxed_in": "r²SCAN", "before_relaxation": {"source": "a calculated one from the Alexandria database", "space_group": "P-4m2", "cell": {"a": 4.633, "c": 11.381}, "sites": [["Sr", "2g", 0, 0.5, 0.2638], ["Pd", "1a", 0, 0, 0], ["Pd", "1b", 0.5, 0.5, 0], ["Pd", "2g", 0, 0.5, 0.6338], ["Pt", "1c", 0.5, 0.5, 0.5], ["Bi", "1d", 0, 0, 0.5], ["Bi", "2g", 0, 0.5, 0.8703]]}}, "notes_on_the_results": {"notes": ["No lower state came from starting with parallel spins."]}, "run_times": {"relaxation_and_ground_state": ["The learned potential PET-MAD, first guess at the structure, which DFT may not use (10 atoms): 15 s on 4 vCPUs (Intel Xeon).", "r²SCAN single point, 5 runs (10 atoms): from 16 s (128 k-points, light settings) to 38 s (384 k-points) on 4 vCPUs (Intel Xeon), summing to 2.2 min.", "r²SCAN relaxation (10 atoms, 196 k-points, 7 steps): 32 s on 16 vCPUs (Intel Xeon).", "r²SCAN single point with band energies (10 atoms, 196 k-points, bands at 101 k-points): 31 s on 16 vCPUs (Intel Xeon).", "r²SCAN single point with density of states (10 atoms, 147 k-points, 1,176-point k-mesh for the density of states): 40 s on 16 vCPUs (Intel Xeon).", "r²SCAN+SOC single point with density of states (10 atoms, 147 k-points, 1,176-point k-mesh for the density of states): 2.1 min on 16 vCPUs (Intel Xeon).", "Together these used 71 vCPU-minutes."]}}